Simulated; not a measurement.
{"material": "Gd on GaP(110)", "family": "semiconductors under one contact", "design": {"semiconductor": "GaP", "face": "(110)", "contact": "Gd"}, "name": "Gd on GaP(110)", "semiconductor": "GaP", "semiconductor_face": "(110)", "contact": "Gd", "contact_structure": "hcp", "contact_space_group": "P6_3/mmc", "spin": "none, so any magnetic order is left out", "terminating_element": null, "segregated_element": null, "method": "Periodic cells of alternating semiconductor and contact, each with two interfaces and its own orientation of the contact, which takes the strain. The learned potential PET-MAD chose each cell's endings and arrangement. Our DFT code then relaxed all but the semiconductor's middle in r²SCAN (PAW, 480 eV). A barrier joins r²SCAN's Fermi level to the bulk's HSE06 band edges through the electrostatic potential in that middle, with spin–orbit coupling in the valence edge. It and the interface energy are means of the cell's two interfaces. The interface energy is against the bulk semiconductor and the strained contact, whose strain energy is the learned potential's, at the chemical potentials given, which are in the middle of any range that is left free, and against the pure element for any added atoms. That with no reservoir has each cell at the potentials that favour it least, of those that the two crystals allow. A relaxation has settled once its forces are under 0.12 eV/Å and the next step promises under 0.03 eV, or once they are under 0.35 eV/Å and two steps have gained under 0.03 eV.", "check_against_measurements": {"summary": "The calculated electron barriers were compared with 84 published values, for cleanly laid metals and a few silicides on 16 semiconductors, and their difference between two semiconductors under one contact was 0.42 eV off (root mean square), or 0.38 eV without two partly finished cases. Diamond, SiC, GaN and ZnO were then set aside, as their barriers had been 0.6 to 1.2 eV off in separate checks of changing the contact, and on the other eleven it was 0.30 eV off, against 0.58 eV for predicting none, with barriers that were 0.16 eV too low on average, and nearly 0.4 eV on ZnS, ZnTe and CdTe. The difference between two contacts on one III–V crystal was worse than predicting none, and so was that between two nitrides or other such compounds on Si or Ge. On Ge, counting a later comparison, six of the seven contacts that were calculated under 0.35 eV measure 0.49 to 0.60. The ordered alloys, InAs, GaSb, AlSb, AlP, BP, BAs, BeTe, CdSe, the polar faces of CdS, compound contacts on any of these but Si and Ge, hole barriers, interface energies and the effect of changing the face are unchecked.", "properties": {"electron barrier": {"bar": "missed, with an error in a change of 0.42 eV, against a bar of 0.40 and 1.50 for predicting no change, once two partly finished cases are counted", "least_change_taken_as_resolved": "0.45 eV"}}, "failed": {"a barrier's change between two contacts on one III–V crystal": "an error in a change of 0.22 eV, against a bar of 0.40 and 0.17 for predicting no change", "a barrier's change between two nitrides or other such compounds on Si or Ge": "an error in a change of 0.36 eV, against a bar of 0.40 and 0.26 for predicting no change"}}, "known_limit": "Where our DFT code holds a lanthanide's 4f shell in the core, it uses pslibrary's PAW files with an added f projector. That projector was set by agreement with VASP, so a repeat in VASP isn't wholly independent.", "notes": ["the 4f electrons of Gd are held in the core, as for a trivalent atom", "every interface is clean and at 0 K; the search lets the outer 3 to 4 Å of each crystal mix, which for a reactive metal can take up most or all of the contact, as that may be only 11 Å thick", "the search is short and can miss the lowest arrangement, and the barriers have no image lowering or band bending", "the k-mesh is shifted to leave out the zone's centre, so states at a band's very edge aren't sampled; a negative barrier means that the Fermi level lies in the band, and its size is rough", "VASP supplied the band edges' small steps from the k-mesh to the true extrema, and the spin–orbit shift", "the learned potential was given Y in place of Gd"], "caution": "Some of these results are doubtful; see the notes after them.", "electron_barrier_eV": 0.99, "hole_barrier_eV": 1.25, "hse06_band_gap_eV": 2.23, "interface_energy_J_per_m2": -2.7, "interface_energy_with_no_reservoir_J_per_m2": -2.39, "values_are": "means over the cells", "cells_without_a_result": 0, "barrier_standard_error_eV": 0.17, "barrier_standard_error_is": "from these cells' scatter", "chemical_potentials_against_the_elements_eV": {"Ga": -0.53, "P": -0.53, "Gd": 0.0}, "cells": [{"contact_face": "(10-10)", "contact_strains_percent": [5.0, -4.0], "area_angstrom2": 63.0, "formula": "Ga40Gd32P45", "electron_barrier_eV": 1.23, "hole_barrier_eV": 1.0, "interface_energy_J_per_m2": -2.84, "rough_electron_barriers_at_the_semiconductors_upper_and_lower_faces_from_the_field_in_its_middle_eV": [1.03, 1.44], "k_mesh": [4, 4, 1], "largest_force_eV_per_angstrom": 0.048, "relaxation_settled": true, "thickest_mixed_layer_angstrom": 7.5, "contact_atoms": 32, "contact_atoms_over_3.6_angstrom_from_the_semiconductors": 2, "structure_from_the_learned_potential": {"lattice_angstrom": [[3.854, 5.45, 0.0], [-7.707, 5.45, 0.0], [-5.988, 0.352, 43.192]], "species": ["Gd", "Gd", "P", "Gd", "Ga", "P", "Gd", "Gd", "P", "Gd", "Ga", "Gd", "P", "P", "Gd", "Gd", "P", "Ga", "Gd", "P", "P", "P", "Ga", "Ga", "Ga", "Ga", "Ga", "Ga", "P", "P", "P", "Ga", "P", "Ga", "P", "Ga", "P", "Ga", "P", "Ga", "P", "Ga", "P", "Ga", "P", "Ga", "P", "Ga", "P", "Ga", "P", "Ga", "P", "Ga", "P", "Ga", "P", "Ga", "P", "Ga", "P", "Ga", "P", "Ga", "P", "Ga", "P", "Ga", "P", "Ga", "P", "Ga", "P", "P", "P", "P", "Ga", "Ga", "Ga", "Ga", "Ga", "Ga", "P", "P", "P", "Ga", "P", "P", "Ga", "Gd", "Gd", "P", "Gd", "Gd", "P", "Ga", "P", "Gd", "Gd", "P", "Gd", "Gd", "Gd", "Gd", "Gd", "Gd", "Gd", "Ga", "Gd", "Gd", "Gd", "Gd", "Gd", "Gd", "Gd", "Gd", "Gd"], "cartesian_positions_angstrom": [[-2.662, 6.753, -19.021], [-2.099, 3.464, -18.619], [3.912, 3.336, -17.638], [2.845, 5.774, -17.222], [-0.94, 5.292, -16.64], [1.465, 1.106, -16.309], [-3.571, 6.681, -15.708], [0.464, 7.689, -14.971], [2.202, 5.444, -14.694], [0.486, 3.254, -14.73], [-1.449, 5.546, -13.718], [-2.788, 10.082, -14.358], [-3.94, 4.915, -13.663], [-1.569, 3.195, -12.83], [-4.141, 7.166, -11.876], [2.232, 5.873, -12.082], [-3.195, 9.804, -11.635], [0.71, 3.329, -11.594], [-0.386, 8.597, -11.486], [-5.837, 7.073, -9.668], [-1.864, 6.763, -9.82], [-2.012, 1.359, -9.6], [0.038, 5.187, -9.784], [-3.734, 10.972, -9.55], [-3.87, 5.389, -9.654], [-5.78, 8.268, -7.673], [-1.909, 8.092, -7.806], [-1.918, 2.706, -7.672], [-3.796, 9.536, -7.704], [-3.861, 4.077, -7.696], [-0.03, 4.1, -7.69], [-3.855, 5.465, -5.767], [-1.931, 6.819, -5.805], [-7.679, 5.456, -5.775], [-5.767, 6.834, -5.791], [-0.016, 5.456, -5.774], [-1.926, 1.341, -5.761], [-1.927, 8.175, -3.854], [-3.854, 4.088, -3.854], [-5.781, 8.175, -3.854], [-3.854, 9.538, -3.854], [-1.927, 2.725, -3.854], [0.0, 4.088, -3.854], [-3.854, 5.45, -1.927], [-1.927, 6.812, -1.927], [-7.708, 5.45, -1.927], [-5.781, 6.812, -1.927], [0.0, 5.45, -1.927], [-1.927, 1.362, -1.927], [-1.927, 8.175, 0.0], [-3.854, 4.088, 0.0], [-5.781, 8.175, 0.0], [-3.854, 9.538, 0.0], [-1.927, 2.725, 0.0], [0.0, 4.088, 0.0], [-3.854, 5.45, 1.927], [-1.927, 6.812, 1.927], [-7.708, 5.45, 1.927], [-5.781, 6.812, 1.927], [0.0, 5.45, 1.927], [-1.927, 1.362, 1.927], [-1.927, 8.175, 3.854], [-3.854, 4.088, 3.854], [-5.781, 8.175, 3.854], [-3.854, 9.538, 3.854], [-1.927, 2.725, 3.854], [0.0, 4.088, 3.854], [-3.866, 5.45, 5.752], [-1.941, 6.797, 5.781], [-7.709, 5.443, 5.792], [-5.784, 6.808, 5.784], [0.005, 5.463, 5.757], [-1.921, 1.368, 5.806], [-3.869, 4.054, 7.655], [0.0, 4.104, 7.663], [-3.857, 9.534, 7.756], [-5.794, 8.205, 7.674], [-1.958, 8.132, 7.707], [-1.901, 2.72, 7.754], [0.129, 5.446, 9.568], [-4.113, 5.3, 9.607], [-3.902, 10.944, 9.657], [-5.822, 6.864, 9.624], [-1.897, 6.795, 9.74], [1.937, 6.937, 9.783], [-1.267, 8.727, 11.081], [0.288, 4.235, 11.591], [-3.623, 9.578, 11.729], [-5.722, 8.026, 11.693], [-2.24, 4.881, 11.857], [2.02, 6.244, 12.561], [0.147, 8.262, 13.034], [-5.508, 5.138, 13.563], [-4.269, 8.449, 14.302], [-3.033, 5.992, 14.311], [0.661, 2.248, 14.15], [1.12, 4.684, 14.976], [-0.733, 6.952, 15.227], [-1.772, 3.673, 15.331], [-2.227, 9.361, 16.043], [3.438, 5.973, 16.123], [-4.363, 5.955, 16.875], [1.034, 4.271, 17.825], [-0.123, 8.13, 18.116], [-1.015, 1.866, 19.183], [-1.873, 5.355, 19.212], [-3.438, 9.011, 18.58], [-5.734, 6.963, 19.365], [0.406, 6.745, 21.58], [-4.736, 4.493, 20.808], [1.129, 3.353, 21.616], [-2.037, 4.409, 22.682], [-3.201, 7.493, 21.719], [3.846, 5.416, 21.466], [-0.722, 8.354, 24.533], [-5.606, 6.226, 23.892], [0.317, 4.878, 25.151]]}, "structure_relaxed_in_r2scan": {"lattice_angstrom": [[3.854, 5.45, 0.0], [-7.707, 5.45, 0.0], [-6.078, 0.404, 43.232]], "species": ["Gd", "Gd", "P", "Gd", "Ga", "P", "Gd", "Gd", "P", "Gd", "Ga", "Gd", "P", "P", "Gd", "Gd", "P", "Ga", "Gd", "P", "P", "P", "Ga", "Ga", "Ga", "Ga", "Ga", "Ga", "P", "P", "P", "Ga", "P", "Ga", "P", "Ga", "P", "Ga", "P", "Ga", "P", "Ga", "P", "Ga", "P", "Ga", "P", "Ga", "P", "Ga", "P", "Ga", "P", "Ga", "P", "Ga", "P", "Ga", "P", "Ga", "P", "Ga", "P", "Ga", "P", "Ga", "P", "Ga", "P", "Ga", "P", "Ga", "P", "P", "P", "P", "Ga", "Ga", "Ga", "Ga", "Ga", "Ga", "P", "P", "P", "Ga", "P", "P", "Ga", "Gd", "Gd", "P", "Gd", "Gd", "P", "Ga", "P", "Gd", "Gd", "P", "Gd", "Gd", "Gd", "Gd", "Gd", "Gd", "Gd", "Ga", "Gd", "Gd", "Gd", "Gd", "Gd", "Gd", "Gd", "Gd", "Gd"], "cartesian_positions_angstrom": [[-2.564, 6.679, -19.138], [-1.912, 3.421, -18.534], [3.982, 3.286, -17.756], [2.93, 5.684, -17.296], [-0.909, 5.379, -16.658], [1.532, 1.041, -16.392], [-3.53, 6.743, -15.752], [0.534, 7.671, -15.028], [2.304, 5.394, -14.745], [0.481, 3.235, -14.793], [-1.38, 5.607, -13.66], [-2.687, 10.128, -14.322], [-3.846, 4.932, -13.667], [-1.579, 3.098, -12.846], [-4.15, 7.141, -11.894], [2.118, 5.705, -12.104], [-3.189, 9.822, -11.627], [0.564, 3.276, -11.552], [-0.368, 8.554, -11.505], [-5.894, 7.101, -9.686], [-1.916, 6.773, -9.805], [-2.058, 1.355, -9.632], [-0.028, 5.193, -9.735], [-3.762, 10.974, -9.569], [-3.914, 5.379, -9.649], [-5.803, 8.267, -7.678], [-1.927, 8.12, -7.809], [-1.962, 2.702, -7.687], [-3.827, 9.552, -7.706], [-3.884, 4.096, -7.677], [-0.061, 4.084, -7.658], [-3.86, 5.465, -5.764], [-1.942, 6.832, -5.803], [-7.692, 5.46, -5.778], [-5.775, 6.837, -5.789], [-0.035, 5.46, -5.769], [-1.943, 1.343, -5.766], [-1.927, 8.175, -3.854], [-3.854, 4.088, -3.854], [-5.781, 8.175, -3.854], [-3.854, 9.538, -3.854], [-1.927, 2.725, -3.854], [0.0, 4.088, -3.854], [-3.854, 5.45, -1.927], [-1.927, 6.812, -1.927], [-7.708, 5.45, -1.927], [-5.781, 6.812, -1.927], [0.0, 5.45, -1.927], [-1.927, 1.362, -1.927], [-1.927, 8.175, 0.0], [-3.854, 4.088, 0.0], [-5.781, 8.175, 0.0], [-3.854, 9.538, 0.0], [-1.927, 2.725, 0.0], [0.0, 4.088, 0.0], [-3.854, 5.45, 1.927], [-1.927, 6.812, 1.927], [-7.708, 5.45, 1.927], [-5.781, 6.812, 1.927], [0.0, 5.45, 1.927], [-1.927, 1.362, 1.927], [-1.927, 8.175, 3.854], [-3.854, 4.088, 3.854], [-5.781, 8.175, 3.854], [-3.854, 9.538, 3.854], [-1.927, 2.725, 3.854], [0.0, 4.088, 3.854], [-3.862, 5.448, 5.753], [-1.93, 6.796, 5.774], [-7.704, 5.441, 5.791], [-5.778, 6.814, 5.783], [0.012, 5.452, 5.764], [-1.916, 1.366, 5.801], [-3.845, 4.051, 7.641], [0.007, 4.103, 7.678], [-3.842, 9.54, 7.746], [-5.778, 8.2, 7.689], [-1.938, 8.14, 7.696], [-1.894, 2.705, 7.756], [0.144, 5.436, 9.601], [-4.067, 5.299, 9.604], [-3.881, 10.946, 9.663], [-5.792, 6.853, 9.616], [-1.858, 6.819, 9.733], [1.955, 6.928, 9.78], [-1.304, 8.726, 11.123], [0.317, 4.185, 11.6], [-3.594, 9.601, 11.7], [-5.665, 7.992, 11.712], [-2.221, 4.926, 11.914], [2.02, 6.244, 12.61], [0.138, 8.292, 13.021], [-5.558, 5.164, 13.599], [-4.337, 8.553, 14.383], [-3.073, 6.06, 14.32], [0.589, 2.298, 14.272], [1.039, 4.772, 14.998], [-0.794, 7.064, 15.265], [-1.814, 3.761, 15.436], [-2.247, 9.426, 16.073], [3.398, 6.036, 16.264], [-4.351, 5.983, 16.899], [1.021, 4.235, 17.822], [-0.078, 8.052, 18.175], [-1.027, 1.888, 19.382], [-1.886, 5.363, 19.195], [-3.448, 9.043, 18.587], [-5.808, 6.958, 19.372], [0.366, 6.616, 21.595], [-4.764, 4.448, 20.781], [1.179, 3.373, 21.646], [-2.069, 4.256, 22.565], [-3.18, 7.406, 21.699], [3.939, 5.368, 21.609], [-0.764, 8.359, 24.482], [-5.591, 6.441, 23.987], [0.32, 4.884, 25.037]]}}, {"contact_face": "(0001)", "contact_strains_percent": [6.1, -5.7], "area_angstrom2": 105.0, "formula": "Ga60Gd45P65", "electron_barrier_eV": 1.08, "hole_barrier_eV": 1.16, "interface_energy_J_per_m2": -2.77, "rough_electron_barriers_at_the_semiconductors_upper_and_lower_faces_from_the_field_in_its_middle_eV": [0.75, 1.4], "depth_of_the_deepest_atom_whose_bonding_differs_from_the_bulks_angstrom": 3.8, "k_mesh": [4, 2, 1], "largest_force_eV_per_angstrom": 0.066, "relaxation_settled": true, "thickest_mixed_layer_angstrom": 6.5, "contact_atoms": 45, "contact_atoms_over_3.6_angstrom_from_the_semiconductors": 4, "structure_from_the_learned_potential": {"lattice_angstrom": [[-7.707, 5.45, 0.0], [-3.854, -10.9, 0.0], [0.897, 4.795, 36.739]], "species": ["P", "Ga", "Gd", "Gd", "Gd", "Gd", "Gd", "Gd", "Gd", "Gd", "P", "P", "P", "Ga", "Gd", "Ga", "Ga", "Gd", "Gd", "Gd", "Gd", "Gd", "Gd", "P", "P", "P", "Ga", "Ga", "P", "Gd", "P", "Ga", "Ga", "Gd", "Gd", "Ga", "Ga", "Ga", "Ga", "P", "Ga", "P", "P", "P", "P", "Ga", "P", "Ga", "P", "Ga", "P", "Ga", "P", "Ga", "P", "Ga", "P", "Ga", "P", "Ga", "P", "Ga", "P", "Ga", "P", "Ga", "P", "Ga", "P", "Ga", "P", "Ga", "P", "Ga", "P", "Ga", "P", "Ga", "P", "Ga", "P", "Ga", "P", "Ga", "P", "Ga", "P", "Ga", "P", "Ga", "P", "Ga", "P", "Ga", "P", "Ga", "P", "Ga", "P", "Ga", "P", "Ga", "P", "Ga", "P", "Ga", "P", "Ga", "P", "Ga", "P", "Ga", "P", "Ga", "P", "P", "P", "P", "P", "Ga", "Ga", "Ga", "Ga", "P", "Ga", "Ga", "P", "Ga", "P", "Ga", "Ga", "P", "P", "P", "Ga", "Gd", "Gd", "P", "Gd", "Gd", "Gd", "Gd", "Gd", "Gd", "Gd", "P", "P", "Ga", "Ga", "P", "P", "P", "Gd", "Gd", "Gd", "Gd", "Gd", "Gd", "Gd", "Gd", "Gd", "Gd", "Gd", "Gd", "Gd", "Gd", "Gd", "Gd", "Gd", "Gd"], "cartesian_positions_angstrom": [[-5.031, -5.663, -16.17], [-7.928, -0.656, -14.435], [-5.935, -8.49, -15.87], [-7.924, -5.626, -15.658], [-11.231, -5.568, -15.368], [-10.135, -2.296, -15.515], [-5.89, 1.756, -15.148], [-3.212, -0.918, -14.991], [-6.072, -2.837, -15.209], [-2.712, -4.419, -15.144], [-8.472, 2.918, -14.836], [-9.341, -4.228, -13.762], [-7.62, -7.757, -13.845], [-5.762, -0.574, -13.125], [-5.606, -5.911, -13.231], [-1.155, -1.042, -12.842], [-2.669, -6.12, -12.791], [-9.288, -6.414, -12.115], [-7.766, -2.691, -12.017], [-3.953, -9.083, -12.25], [-7.959, 1.451, -12.162], [-3.796, -2.587, -11.884], [-3.768, 1.211, -11.902], [-10.103, -2.045, -10.741], [-5.889, 2.291, -10.335], [-5.825, -3.352, -10.002], [-7.244, -5.383, -10.234], [-9.722, -4.407, -9.849], [-2.022, -3.669, -9.837], [-8.092, 4.266, -10.057], [-1.768, 1.356, -9.885], [-8.675, -0.408, -9.919], [-3.146, -0.584, -9.758], [-4.111, -5.531, -9.878], [-5.928, -0.444, -9.611], [-9.684, -3.003, -7.77], [-5.848, -2.725, -7.657], [-5.71, 2.933, -7.91], [-5.755, -8.228, -7.842], [-7.57, -6.652, -7.965], [-1.913, -2.698, -7.614], [-7.855, -1.361, -7.696], [-3.891, -1.31, -7.605], [-3.796, -6.938, -7.621], [-7.695, 4.135, -7.483], [-3.859, 0.071, -5.72], [-5.787, -4.118, -5.796], [-7.697, -5.515, -5.847], [-5.765, 1.432, -5.928], [-0.005, 0.086, -5.668], [-1.955, -4.122, -5.762], [-3.858, -5.513, -5.789], [-5.801, -9.496, -5.818], [-7.701, 0.029, -5.79], [-9.587, -4.13, -5.726], [-5.781, -8.175, -3.854], [-3.854, -1.362, -3.854], [-5.781, -2.725, -3.854], [-7.708, -6.812, -3.854], [-9.634, -2.725, -3.854], [-7.708, 4.088, -3.854], [-1.927, -2.725, -3.854], [-3.854, -6.812, -3.854], [-5.781, 2.725, -3.854], [-7.708, -1.362, -3.854], [-3.854, -5.45, -1.927], [-5.781, -9.538, -1.927], [-3.854, 0.0, -1.927], [-5.781, -4.088, -1.927], [-7.708, 0.0, -1.927], [-9.634, -4.088, -1.927], [-3.854, -10.9, -1.927], [-1.927, -4.088, -1.927], [-7.708, -5.45, -1.927], [-5.781, 1.362, -1.927], [-1.927, -2.725, 0.0], [-3.854, -6.812, 0.0], [-5.781, -8.175, 0.0], [-3.854, -1.362, 0.0], [-5.781, 2.725, 0.0], [-7.708, -1.362, 0.0], [-9.634, -2.725, 0.0], [-7.708, 4.088, 0.0], [-5.781, -2.725, 0.0], [-7.708, -6.812, 0.0], [-3.854, -10.9, 1.927], [-1.927, -4.088, 1.927], [-3.854, -5.45, 1.927], [-5.781, -9.538, 1.927], [-7.708, -5.45, 1.927], [-5.781, 1.362, 1.927], [-7.708, 0.0, 1.927], [-9.634, -4.088, 1.927], [-3.854, 0.0, 1.927], [-5.781, -4.088, 1.927], [-9.634, -2.725, 3.854], [-7.708, 4.088, 3.854], [-1.927, -2.725, 3.854], [-3.854, -6.812, 3.854], [-5.781, -2.725, 3.854], [-7.708, -6.812, 3.854], [-5.781, 2.725, 3.854], [-7.708, -1.362, 3.854], [-5.781, -8.175, 3.854], [-3.854, -1.362, 3.854], [-7.701, 0.001, 5.791], [-9.634, -4.113, 5.804], [-3.865, -10.918, 5.8], [-1.91, -4.075, 5.809], [-3.859, 0.013, 5.752], [-5.8, -4.104, 5.762], [-7.712, -5.452, 5.758], [-5.777, 1.374, 5.8], [-3.844, -5.423, 5.727], [-5.791, -9.549, 5.76], [-3.842, -6.87, 7.562], [-3.901, -1.366, 7.638], [-7.713, 4.133, 7.809], [-7.698, -6.766, 7.78], [-5.796, -2.697, 7.623], [-9.604, -2.723, 7.699], [-5.84, 2.746, 7.701], [-1.962, -2.708, 7.738], [-7.72, -1.31, 7.79], [-5.74, -8.268, 7.708], [-3.908, -5.628, 9.494], [-1.983, 1.012, 9.52], [-7.736, -5.281, 9.759], [-5.624, -4.068, 9.568], [-3.944, -0.449, 9.802], [-7.552, 5.399, 9.879], [-9.63, -3.79, 9.819], [-2.081, -4.034, 9.784], [-6.03, 1.529, 9.756], [-7.888, -0.045, 9.918], [-7.56, -8.036, 10.294], [-7.303, -2.622, 10.968], [-4.644, -7.161, 11.078], [-8.121, 2.933, 11.542], [-3.841, -2.953, 11.8], [-9.507, -5.51, 12.255], [-9.976, -1.182, 12.355], [-5.456, 0.417, 12.223], [-5.261, -9.503, 12.318], [-6.205, -5.628, 12.644], [-3.993, 2.809, 13.097], [-2.238, -1.137, 13.304], [-5.89, -2.159, 13.512], [-8.116, -3.386, 13.716], [-7.764, 1.12, 13.483], [-10.706, -3.655, 13.938], [-3.836, -4.977, 13.885], [-2.023, -3.369, 15.095], [-6.111, 2.562, 15.298], [-0.657, 0.017, 15.499], [-4.055, -0.416, 15.348], [-7.628, -0.867, 15.385], [-3.381, -7.101, 15.717], [-6.662, -7.785, 15.665], [-5.696, -4.059, 15.778], [-9.056, -4.91, 16.082], [-3.994, 1.511, 18.467], [-7.626, 1.171, 18.231], [-6.821, -5.816, 18.612], [-6.541, 4.364, 19.129], [-2.214, -1.429, 18.281], [-5.48, -1.671, 18.164], [-8.68, -2.472, 18.459], [-4.321, -8.566, 18.937], [-3.234, -4.959, 18.296]]}, "structure_relaxed_in_r2scan": {"lattice_angstrom": [[-7.707, 5.45, 0.0], [-3.854, -10.9, 0.0], [0.959, 4.847, 36.799]], "species": ["P", "Ga", "Gd", "Gd", "Gd", "Gd", "Gd", "Gd", "Gd", "Gd", "P", "P", "P", "Ga", "Gd", "Ga", "Ga", "Gd", "Gd", "Gd", "Gd", "Gd", "Gd", "P", "P", "P", "Ga", "Ga", "P", "Gd", "P", "Ga", "Ga", "Gd", "Gd", "Ga", "Ga", "Ga", "Ga", "P", "Ga", "P", "P", "P", "P", "Ga", "P", "Ga", "P", "Ga", "P", "Ga", "P", "Ga", "P", "Ga", "P", "Ga", "P", "Ga", "P", "Ga", "P", "Ga", "P", "Ga", "P", "Ga", "P", "Ga", "P", "Ga", "P", "Ga", "P", "Ga", "P", "Ga", "P", "Ga", "P", "Ga", "P", "Ga", "P", "Ga", "P", "Ga", "P", "Ga", "P", "Ga", "P", "Ga", "P", "Ga", "P", "Ga", "P", "Ga", "P", "Ga", "P", "Ga", "P", "Ga", "P", "Ga", "P", "Ga", "P", "Ga", "P", "Ga", "P", "P", "P", "P", "P", "Ga", "Ga", "Ga", "Ga", "P", "Ga", "Ga", "P", "Ga", "P", "Ga", "Ga", "P", "P", "P", "Ga", "Gd", "Gd", "P", "Gd", "Gd", "Gd", "Gd", "Gd", "Gd", "Gd", "P", "P", "Ga", "Ga", "P", "P", "P", "Gd", "Gd", "Gd", "Gd", "Gd", "Gd", "Gd", "Gd", "Gd", "Gd", "Gd", "Gd", "Gd", "Gd", "Gd", "Gd", "Gd", "Gd"], "cartesian_positions_angstrom": [[-5.041, -5.676, -16.128], [-7.845, -0.642, -14.537], [-6.016, -8.484, -16.076], [-7.936, -5.542, -15.69], [-11.22, -5.553, -15.405], [-10.222, -2.262, -15.495], [-5.912, 1.742, -15.241], [-3.193, -0.874, -14.951], [-5.918, -2.813, -15.284], [-2.665, -4.453, -15.192], [-8.487, 2.952, -14.794], [-9.41, -4.208, -13.769], [-7.608, -7.752, -13.904], [-5.73, -0.582, -13.094], [-5.646, -5.864, -13.266], [-1.099, -1.016, -12.867], [-2.692, -6.09, -12.772], [-9.3, -6.396, -12.155], [-7.815, -2.628, -12.088], [-4.025, -9.035, -12.283], [-7.936, 1.442, -12.178], [-3.757, -2.583, -11.872], [-3.784, 1.246, -11.908], [-10.166, -2.023, -10.741], [-5.905, 2.317, -10.314], [-5.896, -3.331, -10.033], [-7.261, -5.407, -10.234], [-9.764, -4.375, -9.885], [-2.037, -3.675, -9.824], [-8.098, 4.264, -10.018], [-1.777, 1.36, -9.851], [-8.708, -0.425, -9.923], [-3.153, -0.557, -9.736], [-4.161, -5.509, -9.866], [-5.937, -0.397, -9.589], [-9.678, -2.994, -7.776], [-5.86, -2.727, -7.682], [-5.707, 2.928, -7.903], [-5.771, -8.22, -7.833], [-7.579, -6.656, -7.948], [-1.919, -2.739, -7.61], [-7.869, -1.367, -7.698], [-3.872, -1.351, -7.598], [-3.806, -6.95, -7.608], [-7.692, 4.092, -7.431], [-3.862, 0.054, -5.733], [-5.783, -4.112, -5.798], [-7.688, -5.516, -5.852], [-5.758, 1.424, -5.912], [-0.004, 0.093, -5.665], [-1.948, -4.137, -5.745], [-3.861, -5.507, -5.793], [-5.802, -9.502, -5.806], [-7.694, 0.019, -5.796], [-9.586, -4.131, -5.725], [-5.781, -8.175, -3.854], [-3.854, -1.362, -3.854], [-5.781, -2.725, -3.854], [-7.708, -6.812, -3.854], [-9.634, -2.725, -3.854], [-7.708, 4.088, -3.854], [-1.927, -2.725, -3.854], [-3.854, -6.812, -3.854], [-5.781, 2.725, -3.854], [-7.708, -1.362, -3.854], [-3.854, -5.45, -1.927], [-5.781, -9.538, -1.927], [-3.854, 0.0, -1.927], [-5.781, -4.088, -1.927], [-7.708, 0.0, -1.927], [-9.634, -4.088, -1.927], [-3.854, -10.9, -1.927], [-1.927, -4.088, -1.927], [-7.708, -5.45, -1.927], [-5.781, 1.362, -1.927], [-1.927, -2.725, 0.0], [-3.854, -6.812, 0.0], [-5.781, -8.175, 0.0], [-3.854, -1.362, 0.0], [-5.781, 2.725, 0.0], [-7.708, -1.362, 0.0], [-9.634, -2.725, 0.0], [-7.708, 4.088, 0.0], [-5.781, -2.725, 0.0], [-7.708, -6.812, 0.0], [-3.854, -10.9, 1.927], [-1.927, -4.088, 1.927], [-3.854, -5.45, 1.927], [-5.781, -9.538, 1.927], [-7.708, -5.45, 1.927], [-5.781, 1.362, 1.927], [-7.708, 0.0, 1.927], [-9.634, -4.088, 1.927], [-3.854, 0.0, 1.927], [-5.781, -4.088, 1.927], [-9.634, -2.725, 3.854], [-7.708, 4.088, 3.854], [-1.927, -2.725, 3.854], [-3.854, -6.812, 3.854], [-5.781, -2.725, 3.854], [-7.708, -6.812, 3.854], [-5.781, 2.725, 3.854], [-7.708, -1.362, 3.854], [-5.781, -8.175, 3.854], [-3.854, -1.362, 3.854], [-7.704, -0.002, 5.796], [-9.636, -4.108, 5.802], [-3.863, -10.925, 5.808], [-1.913, -4.075, 5.807], [-3.853, 0.002, 5.764], [-5.802, -4.101, 5.765], [-7.713, -5.455, 5.765], [-5.772, 1.365, 5.785], [-3.848, -5.423, 5.734], [-5.784, -9.553, 5.757], [-3.836, -6.858, 7.572], [-3.891, -1.376, 7.646], [-7.708, 4.115, 7.796], [-7.68, -6.784, 7.767], [-5.797, -2.698, 7.644], [-9.6, -2.718, 7.707], [-5.822, 2.741, 7.688], [-1.962, -2.727, 7.754], [-7.716, -1.302, 7.783], [-5.718, -8.274, 7.712], [-3.912, -5.613, 9.51], [-1.943, 0.992, 9.52], [-7.737, -5.295, 9.771], [-5.63, -4.048, 9.592], [-3.918, -0.455, 9.816], [-7.498, 5.381, 9.86], [-9.628, -3.809, 9.801], [-2.088, -4.033, 9.805], [-6.004, 1.496, 9.71], [-7.863, 0.002, 9.885], [-7.553, -8.054, 10.281], [-7.369, -2.62, 10.952], [-4.633, -7.166, 11.057], [-8.126, 2.944, 11.579], [-3.845, -2.909, 11.888], [-9.511, -5.584, 12.374], [-9.986, -1.068, 12.396], [-5.553, 0.417, 12.212], [-5.277, -9.483, 12.348], [-6.195, -5.599, 12.618], [-4.018, 2.741, 13.08], [-2.164, -1.132, 13.339], [-5.985, -2.156, 13.551], [-8.105, -3.437, 13.78], [-7.83, 1.075, 13.512], [-10.646, -3.59, 13.924], [-3.902, -4.955, 13.937], [-2.072, -3.351, 15.147], [-6.153, 2.598, 15.338], [-0.64, 0.094, 15.57], [-4.03, -0.306, 15.283], [-7.658, -0.82, 15.518], [-3.425, -7.099, 15.791], [-6.753, -7.624, 15.655], [-5.698, -4.004, 15.942], [-9.096, -4.896, 16.192], [-3.937, 1.516, 18.364], [-7.673, 1.21, 18.319], [-6.82, -5.925, 18.686], [-6.588, 4.308, 19.162], [-2.296, -1.523, 18.311], [-5.448, -1.484, 18.2], [-8.576, -2.511, 18.511], [-4.217, -8.548, 18.972], [-3.157, -5.008, 18.293]]}}, {"contact_face": "(10-10)", "contact_strains_percent": [5.0, -4.0], "area_angstrom2": 42.0, "formula": "Ga25Gd19P29", "electron_barrier_eV": 0.65, "hole_barrier_eV": 1.58, "interface_energy_J_per_m2": -2.49, "rough_electron_barriers_at_the_semiconductors_upper_and_lower_faces_from_the_field_in_its_middle_eV": [0.77, 0.53], "k_mesh": [4, 4, 1], "largest_force_eV_per_angstrom": 0.131, "relaxation_settled": true, "thickest_mixed_layer_angstrom": 2.3, "contact_atoms": 19, "contact_atoms_over_3.6_angstrom_from_the_semiconductors": 4, "structure_from_the_learned_potential": {"lattice_angstrom": [[3.854, 5.45, 0.0], [-3.854, 5.45, 0.0], [-2.083, -0.614, 39.036]], "species": ["Gd", "Gd", "Gd", "Gd", "P", "P", "Gd", "Gd", "Gd", "Gd", "P", "P", "Ga", "Ga", "P", "P", "Ga", "Ga", "Ga", "Ga", "P", "P", "Ga", "P", "Ga", "P", "Ga", "P", "Ga", "P", "Ga", "P", "Ga", "P", "Ga", "P", "Ga", "P", "Ga", "P", "Ga", "P", "Ga", "P", "Ga", "P", "Ga", "P", "Ga", "P", "P", "P", "Ga", "Ga", "Ga", "Ga", "P", "P", "Gd", "P", "Gd", "Ga", "Gd", "P", "P", "Gd", "Gd", "Gd", "Gd", "Gd", "Gd", "Gd", "Gd"], "cartesian_positions_angstrom": [[-1.965, 4.916, -17.667], [1.901, 4.912, -17.663], [-0.008, 2.138, -16.7], [-0.008, 7.579, -16.701], [1.928, 6.504, -15.024], [-1.928, 6.504, -15.025], [-1.91, 3.826, -14.241], [1.952, 3.825, -14.239], [0.007, 6.644, -13.069], [0.007, 1.198, -13.067], [0.011, 4.169, -11.778], [0.011, 9.621, -11.778], [-1.914, 8.192, -11.48], [1.938, 8.192, -11.481], [1.938, 6.82, -9.589], [-1.914, 6.819, -9.588], [0.011, 5.426, -9.66], [0.011, 10.878, -9.659], [1.935, 8.173, -7.654], [-1.918, 8.173, -7.653], [0.008, 4.077, -7.734], [0.008, 9.528, -7.734], [0.004, -0.006, -5.775], [-1.923, 6.797, -5.768], [0.004, 5.444, -5.775], [1.931, 6.797, -5.768], [1.927, 2.725, -3.854], [0.0, 9.538, -3.854], [-1.927, 2.725, -3.854], [0.0, 4.088, -3.854], [0.0, 0.0, -1.927], [-1.927, 6.812, -1.927], [0.0, 5.45, -1.927], [1.927, 6.812, -1.927], [-1.927, 8.175, 0.0], [0.0, 9.538, 0.0], [-1.927, 2.725, 0.0], [0.0, 4.088, 0.0], [0.0, 0.0, 1.927], [-1.927, 6.812, 1.927], [0.0, 5.45, 1.927], [1.927, 6.812, 1.927], [1.927, 2.725, 3.854], [0.0, 9.538, 3.854], [-1.927, 2.725, 3.854], [0.0, 4.088, 3.854], [-0.034, 0.006, 5.747], [-1.933, 6.766, 5.787], [0.028, 5.46, 5.762], [1.926, 6.855, 5.806], [-0.083, 9.499, 7.652], [0.071, 4.094, 7.701], [1.934, 8.273, 7.7], [-1.951, 8.041, 7.752], [3.675, 5.48, 9.457], [0.224, 5.339, 9.679], [1.901, 7.103, 9.74], [-1.978, 6.693, 9.759], [-1.826, 4.23, 11.513], [-0.67, 9.743, 11.554], [-0.174, 7.129, 11.992], [0.952, 4.289, 12.122], [-0.105, 1.473, 12.081], [1.802, 7.976, 13.708], [-1.988, 6.013, 13.71], [-0.152, 9.754, 14.636], [-0.207, 4.252, 14.925], [1.75, 6.982, 16.2], [-2.093, 7.011, 16.203], [1.776, 4.272, 18.194], [-2.128, 4.274, 18.223], [-0.175, 6.984, 19.229], [-0.177, 1.559, 19.219]]}, "structure_relaxed_in_r2scan": {"lattice_angstrom": [[3.854, 5.45, 0.0], [-3.854, 5.45, 0.0], [-2.116, -0.621, 39.089]], "species": ["Gd", "Gd", "Gd", "Gd", "P", "P", "Gd", "Gd", "Gd", "Gd", "P", "P", "Ga", "Ga", "P", "P", "Ga", "Ga", "Ga", "Ga", "P", "P", "Ga", "P", "Ga", "P", "Ga", "P", "Ga", "P", "Ga", "P", "Ga", "P", "Ga", "P", "Ga", "P", "Ga", "P", "Ga", "P", "Ga", "P", "Ga", "P", "Ga", "P", "Ga", "P", "P", "P", "Ga", "Ga", "Ga", "Ga", "P", "P", "Gd", "P", "Gd", "Ga", "Gd", "P", "P", "Gd", "Gd", "Gd", "Gd", "Gd", "Gd", "Gd", "Gd"], "cartesian_positions_angstrom": [[-1.864, 4.923, -17.701], [1.974, 4.93, -17.666], [0.013, 2.144, -16.726], [0.013, 7.612, -16.717], [1.928, 6.492, -15.019], [-1.926, 6.491, -15.021], [-1.965, 3.798, -14.25], [1.888, 3.794, -14.246], [-0.007, 6.612, -13.026], [-0.008, 1.166, -13.022], [-0.007, 4.148, -11.747], [-0.005, 9.6, -11.751], [-1.93, 8.207, -11.47], [1.922, 8.205, -11.47], [1.924, 6.812, -9.59], [-1.93, 6.812, -9.591], [-0.002, 5.419, -9.681], [-0.002, 10.868, -9.684], [1.926, 8.175, -7.677], [-1.926, 8.175, -7.677], [-0.0, 4.087, -7.725], [0.0, 9.538, -7.727], [0.001, -0.005, -5.788], [-1.926, 6.81, -5.768], [0.001, 5.445, -5.787], [1.928, 6.81, -5.768], [1.927, 2.725, -3.854], [0.0, 9.538, -3.854], [-1.927, 2.725, -3.854], [0.0, 4.088, -3.854], [0.0, 0.0, -1.927], [-1.927, 6.812, -1.927], [0.0, 5.45, -1.927], [1.927, 6.812, -1.927], [-1.927, 8.175, 0.0], [0.0, 9.538, 0.0], [-1.927, 2.725, 0.0], [0.0, 4.088, 0.0], [0.0, 0.0, 1.927], [-1.927, 6.812, 1.927], [0.0, 5.45, 1.927], [1.927, 6.812, 1.927], [1.927, 2.725, 3.854], [0.0, 9.538, 3.854], [-1.927, 2.725, 3.854], [0.0, 4.088, 3.854], [-0.025, 0.01, 5.758], [-1.93, 6.791, 5.786], [0.022, 5.46, 5.776], [1.927, 6.856, 5.798], [-0.074, 9.518, 7.653], [0.058, 4.1, 7.696], [1.928, 8.26, 7.723], [-1.948, 8.067, 7.775], [3.711, 5.519, 9.456], [0.218, 5.37, 9.665], [1.914, 7.092, 9.752], [-1.966, 6.721, 9.755], [-1.806, 4.171, 11.424], [-0.622, 9.73, 11.487], [-0.181, 7.1, 12.025], [1.023, 4.306, 12.128], [-0.099, 1.451, 12.169], [1.81, 7.989, 13.728], [-1.964, 5.934, 13.713], [-0.171, 9.702, 14.657], [-0.209, 4.227, 14.913], [1.768, 6.897, 16.186], [-2.107, 7.042, 16.174], [1.858, 4.246, 18.217], [-2.153, 4.232, 18.177], [-0.185, 6.899, 19.213], [-0.152, 1.597, 19.233]]}}], "notes_on_the_results": {"notes": ["in cells 1, 2 and 3 the two interfaces together are rich in the semiconductor's anions, as the search could choose among a face's endings and add atoms; a real contact with fewer to draw on could have another barrier", "in all of its cells the two crystals have mixed, so the interface isn't abrupt: the barrier there is that of the mixed layer found, and not of the contact's own crystal and face, and the interface energy includes the heat of that reaction, as far as this thin cell and short search let it go", "the search could add or remove atoms at the chemical potentials given, as if from a reservoir, and the interface energy includes what that gained; had the two crystals been their only source, with pure elements left over, the same cells would give −2.39 J/m², or less if those elements reacted in turn", "in cell 1 the thin contact has sheared, changed its structure or lost its order, as most atoms in its middle have left its crystal's sites, and the interface energy includes what that gained"]}, "run_times": ["structure search with the learned potential PET-MAD, 3 runs (73 to 170 atoms): 423 to 871 s each on 16 vCPUs (AMD EPYC).", "r²SCAN relaxation in our DFT code, 3 runs (73 to 170 atoms): 164 to 2,215 s each on 16 vCPUs (AMD EPYC).", "r²SCAN single point in our DFT code, 3 runs (73 to 170 atoms): 152 to 1,083 s each on 16 vCPUs (AMD EPYC)."]}